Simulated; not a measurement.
{"formula": "VPd12Ag3", "space_group": "P4/mmm", "property": "magnetic ground state among collinear orders", "method": {"name": "r²SCAN", "program": "dft", "known_error": "On metals of V to Ni other than oxides and halides in our tests, it told rightly whether a magnet has a net moment or is an antiferromagnet in 82 of 96, made strong magnets' net moments 14% too large on average, and gave moments to 13 of 22 that have no magnetic order. Its competing phases and elements may have used any of our builds. Put on one zero, their energies agreed within 0.13 meV per atom in nine of ten, but about one magnetic run in fifty ended in another state."}, "notes": ["The moments are spins alone, and a site's is that within a sphere whose radius is about 0.4 of its atom's shortest bond.", "Plain r²SCAN's moments in the antiferromagnetic metals that we tested were about right where the measured ones are large, but 1 to 2 μB too high where those are about 2 μB or less. Plain r²SCAN also gives moments, small or large, to many metals that have no magnetic order."], "caution": "Some of these results are doubtful; see the notes after them.", "values": {"magnetic_order": "antiferromagnetic", "kind_of_order_is_decided_in_this_method": true, "net_moment_μB_per_formula_unit": 0.0, "site_moments_μB": {"V": [1.51, -1.51]}, "list_of_orders": [{"order": "the ground state's order (spins opposed in all of the V–V pairs at 3.93 Å and none at 15.76 Å)", "energy_meV_per_magnetic_atom": -56}, {"order": "spins opposed in all of the V–V pairs at 3.93 Å and all at 15.76 Å", "energy_meV_per_magnetic_atom": -51}, {"order": "parallel spins on V", "energy_meV_per_magnetic_atom": 0}, {"order": "spins opposed in none of the V–V pairs at 3.93 Å and all at 15.76 Å", "energy_meV_per_magnetic_atom": 6.8}]}, "structure": {"cell": {"a": 3.93, "c": 15.757}, "sites": [["V", "1a", 0, 0, 0], ["Pd", "1c", 0.5, 0.5, 0], ["Pd", "1d", 0.5, 0.5, 0.5], ["Pd", "2h", 0.5, 0.5, 0.246], ["Pd", "4i", 0, 0.5, 0.1178], ["Pd", "4i", 0, 0.5, 0.3737], ["Ag", "1b", 0, 0, 0.5], ["Ag", "2g", 0, 0, 0.2471]], "relaxed_in": "r²SCAN", "starting_structure": "a calculated one from the Alexandria database"}, "ground_state": {"method": "r²SCAN", "program": "dft", "energy_above_hull_meV_per_atom": 25}, "notes_on_the_results": {"notes": ["By their coarse meshes of k-points, the list's energies can be several meV off.", "Spins are opposed in all of the V–V pairs at 3.93 Å and in none at 5.56 Å. The spins form alternating (110) layers, 2.8 Å apart.", "This is the lowest state found from seven collinear starts. The list's distances and energies, per V, are from rougher runs with fewer k-points, on the structure relaxed from parallel spins. With the full k-points, and relaxed only where that promised a gain, this state lies 53 meV per V below parallel spins. Relaxing this order promised next to no gain, so its structure is the one to which the parallel start relaxed. The list leaves out further states, from +19.4 up."]}}